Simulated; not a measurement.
{"formula": "Ba2YCu3O6F", "space_group": "Pmmm", "property": "effective masses", "method": {"name": "r²SCAN without spin–orbit coupling or phonons, as the bare bands' conductivity masses, averaged over each edge's carriers at 300 K", "program": "The DFT code and BoltzTraP2 26.3.1", "known_error": "We have no test on magnets, whose masses depend strongly on the functional."}, "notes": ["A carrier's mass is the harmonic mean over directions.", "The distance to the next band is the least at one k-point, among the states within 0.1 eV of the edge.", "The moments are held in their order, which a real crystal may have lost at 300 K. Another order, even of nearly the same energy, can halve or double a heavy mass.", "The remaining notes are on the crystal's structure and ground state.", "r²SCAN binds monovalent Cu in oxides too weakly against divalent Cu and the metal, by about 0.1 eV for each Cu atom in our test against measurement. So it makes Cu₂O unstable against CuO and Cu, though the real one is stable.", "r²SCAN can choose the wrong magnetic order, or give one to a crystal that really has none."], "caution": "Some of these results are doubtful; see the notes after them.", "structure": {"cell": {"a": 3.802, "b": 3.937, "c": 11.857}, "sites": [["Ba", "2q", 0, 0, 0.305], ["Y", "1a", 0, 0, 0], ["Cu", "1h", 0.5, 0.5, 0.5], ["Cu", "2t", 0.5, 0.5, 0.1371], ["O", "2r", 0, 0.5, 0.1195], ["O", "2s", 0.5, 0, 0.1217], ["O", "2t", 0.5, 0.5, 0.3439], ["F", "1d", 0.5, 0, 0.5]], "relaxed_in": "r²SCAN", "starting_structure": "a calculated one from the Alexandria database"}, "values": {"electron_mass_mₑ": 0.96, "electron_masses_by_direction_mₑ": {"along a": 0.52, "along b": 0.9, "along c": 9.1}, "electron_density_of_states_mass_mₑ": 1.3, "effective_density_of_conduction_states_at_300_K_per_cm3": 3.7e+19, "distance_to_the_next_conduction_band_of_its_spin_eV": 0.02, "hole_mass_mₑ": 0.68, "hole_masses_by_direction_mₑ": {"along b": 0.45, "along a": 0.47, "along c": 37}, "hole_density_of_states_mass_mₑ": 2.8, "effective_density_of_valence_states_at_300_K_per_cm3": 1.2e+20, "distance_to_the_next_valence_band_of_its_spin_eV": 0.0}, "ground_state": {"method": "r²SCAN", "program": "dft", "energy_above_hull_meV_per_atom": 65, "magnetic_order": "antiferromagnetic"}, "notes_on_the_results": {"notes": ["The gap of these bands, 0.40 eV, is well under HSE06's, 2.58, but HSE06 can overstate the gaps of such compounds, so either may be the nearer.", "The magnetic cell is twice as large as the crystal's primitive cell. That folds the bands, so the next band can be the same one, brought from another wavevector.", "The remaining notes are on the crystal's structure and ground state.", "Without a U, the gap in r²SCAN of a compound with moments on an open d shell can be several times too narrow."]}, "run_times": {"this_property": ["r²SCAN single point with band energies, 7 runs (26 atoms, 100 k-points, spin-polarised): from 25 s (bands at 1 k-point) to 1.8 min (bands at 320 k-points) on 16 vCPUs (AMD EPYC), summing to 8.1 min.", "BoltzTraP2, band interpolation and Boltzmann transport (26 atoms, 12 bands, 709 irreducible k-points): 16 s on 4 vCPUs (AMD EPYC).", "Together these used 2.2 vCPU-hours."]}}